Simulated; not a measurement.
{"material": "Sr₀.₅Pb₀.₅TiO₃/BaGeO₃ on KTaO₃(001)", "family": "junctions of perovskite oxides", "design": {"substrate": "KTaO3", "face": "001", "first": "Sr0.5Pb0.5TiO3", "second": "BaGeO3"}, "method": "PAW at 520 eV. Each layer is relaxed in r²SCAN as a strained bulk crystal. Its band edges are those of a dielectric-dependent hybrid, which is PBE0 with its share of exact exchange set once to the inverse of the layer's electronic permittivity in r²SCAN. r²SCAN adds the shifts from a finer k-mesh and from spin–orbit coupling. The potentials at the atoms of an r²SCAN superlattice line up the two layers, whose middles are held while the interfaces relax, and the barriers are the mean of its two interfaces'.", "check_against_measurements": {"summary": "The barrier for holes was compared with five measured junctions (Schafranek et al., 2011; Treske et al., 2015; Baniecki et al., 2017; Kim et al., 2019; Hoffmann et al., 2026), which are too few for a verdict. Two of the five are photoemission values that their authors think 0.3 and 0.4 eV too small, and two more junctions were left out since laboratories disagree. Its mean error was 0.58 eV in a value, more than the measured values' mean size of 0.34 eV, and 0.43 eV in a change between two junctions, which beats predicting no change (0.73 eV) only through one of the five. Two barriers calculated as 1.1 eV were measured as 0.16 and 0.30 eV, and one calculated as −0.54 eV as 0.15 eV. HSE06, which hadn't been chosen beforehand, did better on the same five, with 0.37 eV in a value and 0.16 eV in a change. The barrier for electrons did worse than predicting no change, with a mean error of 1.2 eV on six junctions, whose values were derived from valence offsets and gaps, or from tunnelling fits that their authors call underestimates (Kim et al., 2017 and 2019; Cho et al., 2021). Alloys and the gaps are unchecked.", "properties": {"barrier for holes": {"bar": "missed, with too few cases, an error in a change of 0.43 eV, against a bar of 0.35 and 0.73 for predicting no change, and an error in a value of 0.58 eV, against a bar of 0.17", "least_change_taken_as_resolved": "0.75 eV"}}, "failed": {"barrier for electrons": "an error in a change of 0.83 eV, against a bar of 0.13 and 0.27 for predicting no change"}}, "no_result": "A layer has next to no gap in r²SCAN, so it has no permittivity to set the hybrid by.", "run_times": ["r²SCAN relaxation of a strained layer in the DFT code, 4 runs (20 atoms): 40 to 59 s each on 16 vCPUs (AMD EPYC, Intel Xeon).", "r²SCAN bands and permittivity of a strained layer in the DFT code (20 atoms): 108 s on 16 vCPUs (Intel Xeon).", "r²SCAN bands and permittivity of a strained layer in the DFT code, with no result: 14 s on 16 vCPUs (Intel Xeon).", "r²SCAN relaxation of the superlattice (120 atoms): 304 s on 16 vCPUs (Intel Xeon)."]}